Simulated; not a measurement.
{"formula": "SrHgCdF6", "space_group": "P-31c", "property": "electric field gradients and quadrupole couplings", "method": {"name": "r²SCAN", "program": "dft", "known_error": "These runs use's own PAW data, which differ from the ground state's."}, "notes": ["The gradients are for atoms at rest. Vzz is the tensor's principal value of largest size. A coupling is the size of eQVzz/h, for the isotope's tabulated quadrupole moment Q (Stone, IAEA, INDC(NDS)-0833, 2021).", "Spin–orbit coupling is left out, which can move the gradients at and beside Hg. In our tests it moved some heavy elements' by next to nothing, and Bi's in Bi₂Se₃ by over half.", "We haven't compared a gradient at Hg with measurement, so the known error doesn't cover it.", "The remaining notes are on the crystal's structure and ground state.", "The gap of a halide in r²SCAN is typically 25 to 35% too narrow, by our tests.", "With spin–orbit coupling a gap in r²SCAN is usually too narrow, so it needn't be nearer the real one than the gap without."], "values": {"sites": {"Sr": {"Vzz_1e21_V_per_m2": 1.41, "asymmetry": 0.0, "isotope": "87Sr", "quadrupole_coupling_size_MHz": 10.4, "highest_NQR_line_MHz": 1.74}, "Hg": {"Vzz_1e21_V_per_m2": 10.3, "asymmetry": 0.0, "Vzz_axis": "along c", "isotope": "201Hg", "quadrupole_coupling_size_MHz": 96.0, "highest_NQR_line_MHz": 48.0}, "Cd": {"Vzz_1e21_V_per_m2": 4.21, "asymmetry": 0.0}, "F": {"Vzz_1e21_V_per_m2": -6.14, "asymmetry": 0.47}}}, "structure": {"cell": {"a": 5.931, "c": 10.057}, "sites": [["Sr", "2b", 0, 0, 0], ["Hg", "2c", "1/3", "2/3", 0.25], ["Cd", "2d", "2/3", "1/3", 0.25], ["F", "12i", 0.0101, 0.346, 0.6349]], "relaxed_in": "r²SCAN", "starting_structure": "a calculated one from the Alexandria database"}, "ground_state": {"method": "r²SCAN", "program": "dft", "energy_above_hull_meV_per_atom": 80, "magnetic_order": "none"}, "run_times": {"this_property": ["r²SCAN single point with electric field gradients (18 atoms, 196 k-points): 46 s on 4 vCPUs (Intel Xeon)."]}}